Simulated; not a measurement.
{"formula": "CaAgF3", "space_group": "Cmmm", "property": "refractive index and optical absorption", "method": {"name": "r²SCAN by independent particles, moved to HSE06's gap, without excitons, local fields, phonons or spin–orbit coupling", "program": "dft", "known_error": "In our tests on 54 crystals with direct gaps over 1.2 eV, it missed the refractive index measured below the gap by 3% on average, while Abbe numbers were about a quarter too high, and absorption near the edge was often only half the measured."}, "notes": ["The onsets share the error of HSE06's gap. In our tests on 80 compounds of Cu or Ag, HSE06 missed the measured gap by 0.35 eV on average, and was usually too narrow.", "The remaining notes are on the crystal's structure and ground state.", "r²SCAN puts Cu's and Ag's filled d levels too high, so such a compound's gap is typically 1 to 2 eV too narrow, and can close."], "values": {"refractive_index_at_long_wavelengths": 1.54, "electronic_permittivity": 2.37, "refractive_index_at_589_nm": 1.55, "refractive_index_at_589_nm_by_polarisation": {"along a": 1.53, "along b": 1.54, "along c": 1.59}, "birefringence_at_long_wavelengths": 0.052, "birefringence_at_589_nm": 0.056, "abbe_number": 52, "onset_of_direct_absorption_at_1_per_μm_eV": 5.39, "onset_above_band_gap_eV": 1.8, "onset_of_direct_absorption_at_10_per_μm_eV": 6.55, "direct_absorption_at_589_nm_per_μm": 0, "efficiency_of_an_ideal_solar_cell_0.5_μm_thick_by_direct_absorption_percent": 0.0}, "structure": {"cell": {"a": 8.273, "b": 11.245, "c": 3.499}, "sites": [["Ag", "2a", 0, 0, 0], ["Ag", "2b", 0.5, 0, 0], ["Ca", "4f", 0.25, 0.25, 0.5], ["F", "4j", 0, 0.1678, 0.5], ["F", "8p", 0.2116, 0.3714, 0]], "relaxed_in": "r²SCAN", "starting_structure": "a calculated one from the Alexandria database"}, "ground_state": {"method": "r²SCAN", "program": "dft", "energy_above_hull_meV_per_atom": 121, "magnetic_order": "none"}, "notes_on_the_results": {"notes": ["Every transition is moved up by 1.51 eV, which makes the least direct gap 3.79 eV, as in HSE06. The band gap in HSE06 is 3.59 eV, and without phonons nothing is absorbed between the two.", "The transition across r²SCAN's least direct gap, at Γ, is forbidden or nearly so: its Kane energy 2|p|²/m is under 0.01 eV. The first transition at that point whose mean Kane energy is 1 eV or more lies 2.85 eV higher.", "Direct absorption that is under 1 per μm, but can still matter in a thick piece, begins at the least direct gap of 3.79 eV.", "Some polarisation reaches 1 per μm at 4.73 eV, and at 6.06 eV all of them do, a spread of 1.32 eV. By axis, it is first reached at 5.43 eV along a, 4.73 eV along b and 6.06 eV along c. In between, the strongest absorption falls back to 0.95 per μm, at 5.00 eV.", "Up to 11 eV, the mean ε₂, smoothed by 0.1 eV, has peaks of 2.1 at 6.9 eV and 1.3 at 9.1 eV.", "The remaining notes are on the crystal's structure and ground state.", "Another structure of this formula, one from Alexandria in space group Pnma, lies 52 meV per atom below the crystal."]}, "run_times": {"this_property": ["HSE06 single point with band energies (10 atoms, 64 k-points, bands at 2 k-points): 12 s on 16 vCPUs (AMD EPYC).", "r²SCAN single point with independent-particle optics (10 atoms, 120 k-points, 60-point k-mesh for the optics, 94 bands, k·p interpolation between the k-points): 62 s on 4 vCPUs (AMD EPYC).", "r²SCAN single point with independent-particle optics (10 atoms, 120 k-points, 1 k-point for the optics, 26 empty bands): 15 s on 4 vCPUs (AMD EPYC).", "Together these used 8.3 vCPU-minutes."]}}